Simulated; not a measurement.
{"formula": "Hf3O3N2", "space_group": "Cmcm", "property": "point defect", "of": {"defect": "O on N's site"}, "method": {"name": "HSE06 supercell at one k-point, with the atoms held where r²SCAN left them after a search in PBEsol, and corrected for its size", "program": "VASP 6.6.1, with our DFT code for the band gap and the permittivities, and pydefect 0.10.1 for the correction"}, "notes": ["Charges from +1 to −1 were calculated, in a supercell of 80 atoms whose images lie 10.5 Å apart. There, at one mean-value k-point, away from Γ, VASP relaxed ten defect structures with PBEsol, and then, with r²SCAN, the best at each charge that the defect held. A relaxation stops, often at its first step in the second functional, once it is predicted to gain under 4 meV more in the first or 8 meV in the second, and that gain is counted. One that runs out of steps may have up to 50 meV left. The size correction (after Kumagai and Oba) uses a static permittivity of 12 to 22 by axis.", "Only the nearest neighbours are listed, so longer bonds may be left out.", "The remaining notes are on the crystal's structure and ground state.", "The gap in r²SCAN is typically 20 to 30% too narrow, by our tests."], "caution": "Some of these results are doubtful; see the notes after them.", "values": {"host_band_gap_eV": 4.58, "stable_charges": [1, 0], "further_charges_may_be_stable": true, "transition_levels": [{"charges": "+1/0", "above_valence_band_eV": null, "below_conduction_band_eV": null}]}, "structure": {"cell": {"a": 4.031, "b": 10.51, "c": 10.535}, "sites": [["Hf", "4c", 0, 0.1918, 0.25], ["Hf", "8f", 0, 0.1438, 0.5571], ["O", "4c", 0, 0.7519, 0.25], ["O", "8f", 0, 0.0436, 0.116], ["N", "8f", 0, 0.3008, 0.0789]], "relaxed_in": "r²SCAN", "starting_structure": "a calculated one from the Materials Project"}, "ground_state": {"method": "r²SCAN", "program": "our DFT code", "energy_above_hull_meV_per_atom": 25, "magnetic_order": "none"}, "notes_on_the_results": {"notes": ["VASP then ran HSE06 on two of the defect's structures and on the perfect cell, with the atoms held. Those are the states that were stable in r²SCAN or might become so, and the hybrid hasn't tested any other charge. The valence-band top is the perfect cell's highest level, moved by r²SCAN's step from its k-point to the true top, and the gap of 4.6 eV is HSE06's by our DFT code. These values leave out spin–orbit coupling, which hardly changes the ground state's gap.", "As the Fermi level rises through the gap, the defect's charge goes from +1 to 0. (+1/0) isn't settled: at a charge of 0, the study in r²SCAN, with self-interaction taken out, traps its electron, and the hybrid binds it less than that study does, and by under 0.6 eV if at all, on a structure from that study. It isn't known whether the defect can turn negative.", "Counting from the valence-band top, the study from r²SCAN's energies, in the same gap, has (+1/0) at 4.26 eV. That study's energy at a charge of 0 isn't plain r²SCAN's, whose self-interaction tends to spread a carrier. The trapped electron's energy is taken from its orbital, as calculated in the same structure without that carrier. Not all of that study's levels are settled.", "At a charge of +1, it has 4 Hf at 2.16 to 2.26 Å, where N had 4 Hf at 2.11 to 2.19 Å.", "With self-interaction taken out, the study in r²SCAN traps an electron 0.32 eV from the conduction-band bottom, at a charge of 0. Methods can differ by half an eV or more on such a carrier, even on one structure.", "At a charge of −1 the extra electrons spread widely from each of the search's usual starting structures that settled in PBEsol, whose conduction band lies too low. So four distorted starting structures were relaxed again at a k-point where that band lies 0.16 eV higher. The lowest structure that kept those electrons localised gave no such state back at the usual k-point, with its atoms held. A DX centre isn't ruled out.", "These further numbers aren't settled. A state at a charge of 0 isn't counted, since a carrier is bound less than in r²SCAN with its self-interaction taken out. If it is counted, then by HSE06's own states, at +1 and 0, (+1/0) lies 0.06 eV below the conduction-band bottom. The energy of so spread an electron depends on the cell. At its one k-point, the perfect crystal's lowest empty level lies 0.21 eV above the conduction-band bottom, and the electron gains up to 0.12 eV by exchange with itself.", "No starting structure put a second electron into the first one's distortion, so a state with two may lie lower than any here, which would deepen its level or add one.", "HSE06 often makes so wide a gap too narrow, by a few tenths of an eV or, in the widest, by over 2 eV, so levels may lie further from one edge or both than is given, and one just inside the true gap may be missed.", "The remaining notes are on the crystal's structure and ground state.", "The crystal lies 25 meV per atom above another structure of this formula, one from our own calculations in space group Cmc2_1."], "on_the_method": {"known_error": "This sort of defect wasn't checked systematically, but donors' levels deeper than 0.1 eV were 0.3 eV from measured ones on average, and anion vacancies' 0.5 eV."}}, "run_times": {"this_property": ["Our DFT code, r²SCAN single point (16 atoms, 48 k-points): 7 s on 4 vCPUs (Intel Xeon).", "Our DFT code, HSE06 single point with band energies (16 atoms, 24 k-points, bands at 3 k-points): 56 s on 16 vCPUs (Intel Xeon).", "Our DFT code, r²SCAN single point with band energies (16 atoms, 96 k-points, bands at 4 k-points): 12 s on 4 vCPUs (Intel Xeon 6975P-C).", "Our DFT code, r²SCAN DFPT Γ-point phonons, permittivity and Born charges with their ground state (16 atoms, 48 k-points, further k-points of its own for the field's response): 60 s on 16 vCPUs (AMD EPYC).", "pydefect, finite-size charge corrections, 18 runs: 1 to 3 s each on 4 vCPUs (AMD EPYC), summing to 36 s.", "Its runs, timed or not, include those on the perfect crystal, and the semilocal search for the defect's structures."]}}